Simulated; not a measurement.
{"formula": "K2FeP2S6", "space_group": "P2_1/c", "property": "Bader charges", "method": {"name": "r²SCAN, with Bader's analysis of the density", "program": "our DFT code", "known_error": "In our tests on over 100 crystals, our DFT code's and VASP's mean charges of an element differed by 0.01 e in the median, and by about 0.3 e at most, in perchlorates, where our DFT code's match a calculation with all the electrons."}, "notes": ["A Bader charge is not an oxidation state: in a salt it's usually smaller, and in an alloy it also counts how the atoms share the space.", "Our own script averages the atoms' charges, and gives any maximum of the density on a bond between two like atoms of a non-metal or metalloid to those atoms.", "The remaining notes are on the crystal's structure and ground state.", "r²SCAN can choose the wrong magnetic order, or give one to a crystal that really has none."], "caution": "The crystal's structure or ground state is in some doubt; see the notes after the results.", "values": {"mean_charges_e": {"K": 0.86, "Fe": 1.15, "P": 1.37, "S": -0.94}, "mean_basin_volumes_Å3": {"K": 22.6, "Fe": 11.5, "P": 10.8, "S": 32.0}}, "structure": {"cell": {"a": 6.042, "b": 12.295, "c": 8.55, "beta": 121.59}, "sites": [["K", "4e", 0.3224, 0.1885, 0.5377], ["Fe", "2a", 0, 0, 0], ["P", "4e", 0.346, 0.5325, 0.3654], ["S", "4e", 0.0696, 0.0841, 0.7566], ["S", "4e", 0.1984, 0.663, 0.4244], ["S", "4e", 0.4493, 0.0601, 0.2576]], "relaxed_in": "r²SCAN", "starting_structure": "a measured one from the Crystallography Open Database"}, "ground_state": {"method": "r²SCAN", "program": "our DFT code", "energy_above_hull_meV_per_atom": 0, "magnetic_order": "antiferromagnetic"}, "notes_on_the_results": {"notes": ["The remaining notes are on the crystal's structure and ground state.", "Without a U, the gap in r²SCAN of a compound with moments on an open d shell can be several times too narrow."]}, "run_times": {"this_property": ["Our DFT code, r²SCAN single point with Bader charges (44 atoms, 45 k-points, spin-polarised): 64 s on 16 vCPUs (AMD EPYC)."]}}